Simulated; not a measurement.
{"formula": "Ca2RhPd3Sb4", "space_group": "P-4m2", "property": "electric field gradients and quadrupole couplings", "method": {"name": "r²SCAN", "program": "our DFT code", "known_error": "In our tests on 74 crystals, 83 quadrupole couplings of various elements lay typically 10% from the measured ones, and within 25% four times in five, though small ones can be far off."}, "notes": ["The gradients are for atoms at rest. Vzz is the tensor's principal value of largest size. A coupling is the size of eQVzz/h, for the isotope's tabulated quadrupole moment Q (Stone, IAEA, INDC(NDS)-0833, 2021). A site's number counts its element's sites in the structure's order.", "Spin–orbit coupling is left out, which can move the gradients at and beside Sb. In our tests it moved some heavy elements' by next to nothing, and Bi's in Bi₂Se₃ by over half."], "caution": "Some of these results are doubtful; see the notes after them.", "values": {"sites": {"Ca": {"Vzz_1e21_V_per_m2": 0.4, "asymmetry": 0.81, "isotope": "43Ca", "quadrupole_coupling_size_MHz": 0.39, "highest_NQR_line_MHz": 0.078}, "Rh": {"Vzz_1e21_V_per_m2": -0.44, "asymmetry": 0.0}, "Pd1": {"Vzz_1e21_V_per_m2": 2.51, "asymmetry": 0.0, "isotope": "105Pd", "quadrupole_coupling_size_MHz": 40.1, "highest_NQR_line_MHz": 12.0}, "Pd2": {"Vzz_1e21_V_per_m2": -1.82, "asymmetry": 0.09, "isotope": "105Pd", "quadrupole_coupling_size_MHz": 29.0, "highest_NQR_line_MHz": 8.68}, "Sb1": {"Vzz_1e21_V_per_m2": -18.1, "asymmetry": 0.0, "Vzz_axis": "along c", "isotope": "121Sb", "quadrupole_coupling_size_MHz": 238, "highest_NQR_line_MHz": 71.4}, "Sb2": {"Vzz_1e21_V_per_m2": -18.2, "asymmetry": 0.0, "Vzz_axis": "along c", "isotope": "121Sb", "quadrupole_coupling_size_MHz": 239, "highest_NQR_line_MHz": 71.7}, "Sb3": {"Vzz_1e21_V_per_m2": 2.96, "asymmetry": 0.59, "Vzz_axis": "at right angles to c", "isotope": "121Sb", "quadrupole_coupling_size_MHz": 38.8, "highest_NQR_line_MHz": 11.0}}}, "structure": {"cell": {"a": 4.549, "c": 10.81}, "sites": [["Ca", "2g", 0, 0.5, 0.2372], ["Rh", "1a", 0, 0, 0], ["Pd", "1b", 0.5, 0.5, 0], ["Pd", "2g", 0, 0.5, 0.6359], ["Sb", "1c", 0.5, 0.5, 0.5], ["Sb", "1d", 0, 0, 0.5], ["Sb", "2g", 0, 0.5, 0.8753]], "relaxed_in": "r²SCAN", "starting_structure": "a calculated one from the Alexandria database"}, "ground_state": {"method": "r²SCAN", "program": "our DFT code", "energy_above_hull_meV_per_atom": 79, "magnetic_order": "none"}, "notes_on_the_results": {"notes": ["By Löwdin's projections, Sb1's p orbital along the axis of Vzz holds 1.33 electrons, and the two across it 1.06 each on average; Sb2's p orbital along the axis of Vzz holds 1.34 electrons, and the two across it 1.06 each on average; Sb3's p orbital along the axis of Vzz holds 1.23 electrons, and the two across it 1.20 each on average. These counts move charge from anions to cations, so they compare only between sites with like neighbours, and to about 0.03 electron. In our tests such counts followed large changes of a gradient, but not always those of about 10%.", "The gradient at Pd1 and Pd2 is what is left of large parts that cancel. In our repeats of gradients over 0.3 × 10²¹ V/m² that passed our other checks, our DFT code's and VASP's sizes differed by over a quarter at 3 of 36 sites of Pd and 12 of 55 of Pt.", "At Ca, Rh, Pd1 and Pd2, a coarser mesh of k-points may change the gradient by up to a quarter, or by 0.04 × 10²¹ V/m² where it is small.", "Where the asymmetry is near 1, Vzz's sign and axis say little."]}, "run_times": {"this_property": ["Our DFT code, r²SCAN single point with electric field gradients (10 atoms, 1,690 k-points): 25 s on 16 vCPUs (AMD EPYC).", "Our DFT code, r²SCAN single point with electric field gradients (10 atoms, 784 k-points): 53 s on 4 vCPUs (AMD EPYC).", "Our DFT code, r²SCAN single point (10 atoms, 384 k-points): 57 s on 4 vCPUs (AMD EPYC).", "Together these used 14 vCPU-minutes."]}}